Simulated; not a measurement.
{"material": "amorphous Si₈₁K₁₃Ti₆ oxide", "nominal_atomic_percent": {"K": 4.63, "O": 64.35, "Si": 28.88, "Ti": 2.14}, "how_its_cells_were_made": "The learned potential PET-MAD-S 1.6 cooled 6 melts of about 100 atoms (starting temperature 4100 to 4500 K) at 90 to 98 K/ps, with its pressure corrected to DFT's, to 45% of their starting temperature, and then to 300 K in a few ps. VASP, in r²SCAN+rVV10 without spin, then relaxed each glass's atoms and volume at 0 K. Springs kept the hot anions from pairing. So fast a quench leaves more disorder than a real glass has, and the composition may really crystallise or unmix.", "cell": "Number 3 of 6. One cell's values scatter about the glass's.", "atoms_in_the_cell": {"K": 4, "O": 64, "Si": 29, "Ti": 2}, "structure": {"method": "A learned potential's quench, last relaxed in r²SCAN+rVV10 by our DFT code.", "cubic_cell_side_angstrom": 11.626, "positions_angstrom": {"K": [[10.97, 1.44, 4.28], [2.84, 5.04, 8.21], [10.67, 3.75, 11.32], [7.33, 7.81, 6.23]], "O": [[9.44, 2.78, 8.52], [2.63, 9.76, 6.81], [10.86, 9.68, 3.08], [6.7, 7.02, 1.57], [8.05, 3.07, 2.93], [1.61, 10.75, 2.63], [3.56, 7.53, 5.76], [4.48, 2.41, 8.82], [9.59, 7.95, 7.89], [6.93, 5.35, 3.58], [11.28, 3.22, 2.34], [2.12, 4.37, 2.29], [0.53, 10.69, 7.99], [4.69, 5.32, 2.22], [3.37, 9.13, 3.59], [7.98, 0.63, 3.87], [7.74, 9.79, 9.74], [6.18, 4.26, 9.03], [4.21, 11.45, 2.58], [9.04, 0.13, 8.43], [0.29, 5.23, 4.04], [1.34, 9.89, 10.62], [5.99, 11.26, 11.03], [7.0, 1.89, 8.16], [2.44, 0.87, 8.42], [3.29, 9.67, 0.93], [3.04, 2.78, 6.62], [3.7, 4.14, 4.41], [10.8, 3.63, 5.88], [9.77, 5.64, 9.52], [0.09, 1.54, 7.47], [7.02, 5.34, 11.24], [0.49, 8.2, 7.09], [7.24, 10.99, 6.3], [2.85, 6.54, 3.51], [3.4, 1.4, 4.46], [10.13, 8.36, 5.32], [9.6, 10.87, 5.12], [4.6, 0.66, 6.86], [5.18, 9.34, 6.62], [8.47, 0.44, 10.92], [11.39, 10.97, 0.79], [2.87, 7.79, 10.85], [5.28, 11.14, 4.91], [8.71, 7.36, 11.42], [10.71, 6.09, 6.3], [3.67, 7.84, 8.32], [6.42, 2.2, 10.71], [8.74, 1.47, 6.24], [9.33, 5.07, 4.25], [5.72, 1.8, 3.49], [7.21, 6.71, 8.94], [5.78, 10.88, 8.38], [10.28, 10.2, 10.2], [1.41, 2.96, 4.38], [0.54, 4.05, 8.69], [0.95, 8.63, 1.19], [4.83, 6.28, 10.02], [5.32, 7.37, 3.8], [8.7, 5.31, 1.63], [5.23, 8.92, 10.16], [0.45, 10.17, 5.37], [0.34, 0.61, 10.03], [7.12, 1.13, 1.39]], "Si": [[3.34, 5.05, 3.09], [3.76, 7.69, 4.16], [2.9, 2.83, 4.98], [6.14, 10.21, 9.77], [7.85, 6.32, 0.63], [7.22, 1.69, 2.9], [6.04, 2.66, 9.2], [5.9, 6.27, 2.75], [6.34, 5.66, 9.8], [10.63, 7.63, 6.72], [4.7, 0.61, 3.93], [8.57, 1.59, 7.87], [2.12, 8.95, 0.07], [0.35, 9.98, 1.95], [0.02, 10.83, 10.81], [6.97, 0.86, 11.45], [0.78, 3.92, 3.15], [10.66, 9.75, 4.69], [3.16, 10.26, 2.44], [4.18, 7.75, 9.87], [5.6, 10.98, 6.63], [10.71, 5.01, 5.09], [1.02, 9.71, 6.83], [3.77, 8.64, 6.91], [3.64, 1.63, 7.66], [8.89, 10.94, 9.81], [8.32, 4.66, 3.08], [8.3, 0.16, 5.39], [0.86, 0.58, 8.47]], "Ti": [[8.98, 7.09, 9.52], [11.06, 3.26, 7.7]]}}, "density": {"method": "The volume that VASP's r²SCAN+rVV10 gave after the learned potential's quench.", "known_error": "It was 4% from the measured density (root mean square) in 45 oxide glasses and dense films.", "g_per_cm3": 2.21}, "thermal_conductivity": {"method": "Calculated by the harmonic theory of Allen and Feldman, in r²SCAN+rVV10 without spin, by our plane-wave PAW DFT code. That relaxed the cell's atoms again at its volume, to 0.003 eV/Å, and found its force constants by perturbation theory, at 500 eV and Γ. They were interpolated to 4×4×4 wavevectors, with the long-ranged forces of the Born charges. A mode's diffusivity sums its couplings to the others by the heat flux, and we gave that sum's delta function a Gaussian's standard deviation of 1.5 meV, which is four spacings of the lower half of the modes. The modes have Bose–Einstein statistics, and the structure is frozen at every temperature. Anharmonicity, the long free paths of sound waves, any electrons' heat and a film's interfaces are left out.", "known_error": "It usually reads low, and it failed its check on films. For about 55 bulk oxide glasses at room temperature, it gave a median 0.8 of the measured value, and 0.65 to 1.1 for eight in ten. About a quarter of those were measured as diffusivities, which we multiplied by our own heat capacities. For 19 oxide and nitride films the median was 0.8 too, but that range was 0.5 to 1.6, and it predicted the changes between one laboratory's films no better than assuming none. In–Zn and In–Ga–Zn oxides read 0.45 to 0.75, and no oxide of Hf or Zr could be checked. Other temperatures are nearly unchecked, and the cold values can be much lower still, as Si₃N₄'s was at 100 K.", "at_300_k_w_per_m_k": 0.813, "along_x_y_and_z_at_300_k_w_per_m_k": [0.852, 0.686, 0.901], "by_temperature_w_per_m_k": {"100 K": 0.424, "150 K": 0.576, "200 K": 0.681, "250 K": 0.756, "300 K": 0.813, "400 K": 0.891, "500 K": 0.941, "600 K": 0.973}}, "dielectric_response": {"method": "Perturbation theory in r²SCAN+rVV10 by our DFT code, on a shifted 2×2×2 mesh, with the ions' part from the harmonic modes at Γ. One soft mode can dominate that part in a cell.", "known_error": "These weren't themselves checked against measurements. In 356 oxide cells both constants were a median 2% above those of a method in VASP, whose static constant erred by about 25% against measured oxides. That one was 1.6 to 1.8 times too high for five of nine films with much La or Zr, and only 0.4 to 0.6 of the four highest measured constants, those of Nb₂O₅, SrTa₂O₆, LaLuO₃ and a bismuth borate.", "electronic_dielectric_constant": 2.16, "static_dielectric_constant": 4.96, "mean_born_charges_e": {"K": 1.19, "O": -1.61, "Si": 3.17, "Ti": 3.17}}, "run_times": ["r²SCAN+rVV10 relaxation, perturbation theory with a field and Allen–Feldman sums in our DFT code (99 atoms): 624 s on 16 vCPUs (AMD EPYC)."]}